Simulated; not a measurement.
{"formula": "Sr3HfGe2O9", "space_group": "P-3m1", "property": "elastic stiffness", "method": {"name": "r²SCAN, from the stresses under strains of about 1% with the atoms relaxed, at 0 K", "program": "dft", "known_error": "In our tests of r²SCAN on semiconductors and insulators without moments, the bulk modulus was typically 6% from the measured one (167 crystals), and the shear modulus 4%, mostly too high (57)."}, "notes": ["The constants are the independent ones, in Voigt's notation, with x along a and y in the plane of a and b.", "The first three moduli are a polycrystal's, as Hill's means of Reuss's and Voigt's bounds, and they give the sound speeds and the Debye temperature. The hydrostatic bulk modulus is a single crystal's, in the limit of zero pressure. The minimum conductivity is Cahill's estimate of what vibrations alone would carry in the same solid fully disordered, at high temperature, and isn't the crystal's.", "An elastically stable crystal can still have unstable vibrations.", "The values leave out spin–orbit coupling.", "The remaining notes are on the crystal's structure and ground state.", "The gap in r²SCAN is typically 20 to 30% too narrow, by our tests."], "values": {"bulk_modulus_GPa": 184, "shear_modulus_GPa": 120, "young_modulus_GPa": 295, "poisson_ratio": 0.23, "elastically_stable": true, "elastic_constants_GPa": {"C11": 349, "C12": 106, "C13": 100, "C33": 343, "C44": 117, "C14": 9.7}, "density_g_per_cm3": 6.8, "hydrostatic_bulk_modulus_GPa": 184, "bulk_modulus_bounds_GPa": [184, 184], "shear_modulus_bounds_GPa": [119, 120], "universal_anisotropy_index": 0.03, "bulk_over_shear_modulus": 1.53, "young_moduli_along_x_y_z_GPa": [300, 300, 299], "linear_compressibilities_along_x_y_z_per_TPa": [1.78, 1.78, 1.87], "longitudinal_sound_speed_km_per_s": 7.11, "transverse_sound_speed_km_per_s": 4.2, "mean_sound_speed_km_per_s": 4.65, "debye_temperature_K": 606, "minimum_lattice_thermal_conductivity_W_per_m_K": 1.7}, "structure": {"cell": {"a": 5.513, "c": 6.781}, "sites": [["Sr", "1a", 0, 0, 0], ["Sr", "2d", "1/3", "2/3", 0.3199], ["Hf", "1b", 0, 0, 0.5], ["Ge", "2d", "1/3", "2/3", 0.8369], ["O", "3e", 0.5, 0, 0], ["O", "6i", 0.1733, 0.8267, 0.6775]], "relaxed_in": "r²SCAN", "starting_structure": "a calculated one from the Alexandria database"}, "ground_state": {"method": "r²SCAN", "program": "dft", "energy_above_hull_meV_per_atom": 36, "magnetic_order": "none"}, "run_times": {"this_property": ["r²SCAN relaxation in a fixed cell for the elastic constants, 5 runs (15 atoms, 135 k-points): from 8 s (1 step) to 21 s (4 steps) on 16 vCPUs (Intel Xeon), summing to 77 s."]}}